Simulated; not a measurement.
{"formula": "C10H10CuN6O6", "space_group": "P-1", "property": "magnetic ground state among collinear orders", "method": {"name": "r²SCAN+rVV10", "program": "dft", "known_error": "On insulators without a U in our tests, it told rightly whether a magnet has a net moment or is an antiferromagnet in 124 of 135, missed measured ordered moments by 0.4 μB on average, and gave an order to 9 of 22 that really have none. Its competing phases and elements may have used one too. Put on one zero, their energies agreed within 0.13 meV per atom in nine of ten, but about one magnetic run in fifty ended in another state."}, "notes": ["The moments are spins alone, and a site's is that within a sphere whose radius is about 0.4 of its atom's shortest bond.", "A label such as O1 counts that element's sites, in the structure's order.", "Without a U, the gap in r²SCAN+rVV10 of a compound with moments on an open d shell can be several times too narrow."], "caution": "Some of these results are doubtful; see the notes after them.", "structure": {"cell": {"a": 5.801, "b": 7.088, "c": 9.143, "alpha": 82.81, "beta": 82.81, "gamma": 68.45}, "sites": [["Cu", "1a", 0, 0, 0], ["C", "2i", 0.0056, 0.4301, 0.5678], ["C", "2i", 0.1259, 0.3032, 0.8078], ["C", "2i", 0.1132, 0.824, 0.3067], ["C", "2i", 0.1365, 0.4336, 0.6839], ["C", "2i", 0.2413, 0.9715, 0.304], ["O", "2i", 0.1574, 0.7496, 0.8936], ["O", "2i", 0.4584, 0.8267, 0.9566], ["O", "2i", 0.4597, 0.4386, 0.1657], ["N", "2i", -0.0038, 0.8256, 0.1873], ["N", "2i", 0.1169, 0.6982, 0.4273], ["N", "2i", 0.3942, 0.7094, 0.8944], ["H", "2i", 0.1039, 0.1215, 0.3256], ["H", "2i", 0.2171, 0.2998, 0.9053], ["H", "2i", 0.2391, 0.5341, 0.6796], ["H", "2i", 0.3396, 0.9876, 0.1963], ["H", "2i", 0.37, 0.9222, 0.3901]], "relaxed_in": "r²SCAN+rVV10", "starting_structure": "a measured one from the Crystallography Open Database"}, "values": {"magnetic_order": "ferromagnetic", "kind_of_order_is_decided_in_this_method": false, "net_moment_μB_per_formula_unit": 1.0, "magnetisation_T": 0.034, "site_moments_μB": {"Cu": 0.64, "O1": 0.07, "N1": 0.05}, "list_of_orders": [{"order": "spins opposed in none of the Cu–Cu pairs at 5.80 Å, all at 7.09 Å and none at 9.14 Å", "energy_meV_per_magnetic_atom": -0.2}, {"order": "spins opposed in all of the Cu–Cu pairs at 5.80 Å, all at 7.09 Å and none at 9.14 Å", "energy_meV_per_magnetic_atom": -0.2}, {"order": "spins opposed in none of the Cu–Cu pairs at 5.80 Å, none at 7.09 Å and all at 9.14 Å", "energy_meV_per_magnetic_atom": -0.2}, {"order": "spins opposed in all of the Cu–Cu pairs at 5.80 Å, none at 7.09 Å and all at 9.14 Å", "energy_meV_per_magnetic_atom": -0.1}, {"order": "parallel spins", "energy_meV_per_magnetic_atom": 0}]}, "ground_state": {"method": "r²SCAN+rVV10", "program": "dft", "energy_above_hull_meV_per_atom": 442}, "notes_on_the_results": {"notes": ["By their coarse meshes of k-points, the list's energies can be several meV off.", "The lowest orders that were compared lie within 1 meV per magnetic atom of each other, so in this method the crystal would order only below about 10 K, if at all, unless other pairs of spins couple more strongly.", "Its volume ends 11% smaller than in the measured structure from which it began. The calculation leaves out thermal and zero-point expansion.", "The magnetic order is undecided, since the lowest states are too close to rank with confidence. One of them has opposed spins and no net moment, and the values are for another.", "No state is clearly lower than this one, of those found from nine collinear starts. The list's distances and energies, per Cu, are from rougher runs with fewer k-points, on the structure relaxed from parallel spins. With the full k-points, and relaxed only where that promised a gain, the best other state lies 0.2 meV per Cu lower. That is so slight that parallel spins are shown by convention. The list leaves out further states, from 0.0 up."]}}